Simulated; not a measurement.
{"formula": "Y2Si4CN6", "space_group": "P2_1/c", "property": "band gap", "method": {"name": "HSE06, without phonons or spin–orbit coupling, but for the values that name the coupling", "program": "dft"}, "notes": ["HSE06's band edges were sought on its k-mesh, at points where the ground state's bands lie at or near their edges, and where its own levels pointed to a narrower gap. So a place that symmetry doesn't fix is usually taken from those bands, and is only rough.", "Coordinates of k are in the reciprocal axes of the conventional cell."], "structure": {"cell": {"a": 5.921, "b": 9.922, "c": 11.882, "beta": 119.63}, "sites": [["Y", "4e", 0.1562, 0.0875, 0.4185], ["Y", "4e", 0.1703, 0.066, 0.9053], ["Si", "4e", 0.1772, 0.2276, 0.659], ["Si", "4e", 0.2993, 0.706, 0.8238], ["Si", "4e", 0.3362, 0.7119, 0.5792], ["Si", "4e", 0.495, 0.5205, 0.2496], ["C", "4e", 0.4762, 0.7085, 0.2466], ["N", "4e", 0.0037, 0.2097, 0.0018], ["N", "4e", 0.0184, 0.2378, 0.2455], ["N", "4e", 0.2015, 0.054, 0.6371], ["N", "4e", 0.2603, 0.5361, 0.7788], ["N", "4e", 0.4405, 0.5441, 0.6016], ["N", "4e", 0.4614, 0.7155, 0.9901]], "relaxed_in": "r²SCAN", "starting_structure": "a calculated one from the Materials Project"}, "values": {"band_gap_eV": 4.35, "gap_type": "indirect, but nearly direct", "valence_top_at": "near k = (0.5, 0.11, 0)", "conduction_bottom_at": "Γ", "least_direct_gap_eV": 4.38, "least_direct_gap_at": "Γ", "band_gap_with_spin_orbit_eV": 4.35}, "ground_state": {"method": "r²SCAN", "program": "dft", "energy_above_hull_meV_per_atom": 0, "band_gap_eV": 3.58, "magnetic_order": "none"}, "notes_on_the_results": {"notes": ["Spin–orbit coupling doesn't change the gap in r²SCAN on this structure, and so is taken not to change HSE06's."], "on_the_method": {"known_error": "In our tests on crystals other than halides to which it gave 4 to 6 eV, HSE06 missed 14 measured band gaps by 0.4 eV on average, nearly always too narrow, and 28 edges of absorption by as much, either way."}}, "run_times": {"this_property": ["HSE06 single point with band energies (52 atoms, 8 k-points, bands at 1 k-point): 39 s on 16 vCPUs (AMD EPYC).", "r²SCAN+SOC single point with band energies (52 atoms, 16 k-points, with a search for the band edges over many further k-points): 52 s on 16 vCPUs (AMD EPYC).", "Together these used 24 vCPU-minutes.", "Of these, the runs added for a study of the band edges with spin–orbit coupling (methods run: r²SCAN+SOC) used 14 vCPU-minutes.", "A calculation may also rest on runs that weren't added for it."]}}